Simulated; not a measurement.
{"material": "amorphous Hf₆₃Si₃₇ oxide", "family": "amorphous high-κ oxides", "design": {"base": "Hf", "second": "Si", "second_percent": 37, "third": null, "third_percent": 0, "fourth": null, "fourth_percent": 0, "nitrogen": 0}, "nominal_atomic_percent": {"Hf": 21.0, "O": 66.67, "Si": 12.33}, "method": "One cell of this glass, which learned potentials quenched from the melt and DFT then relaxed. One cell's values scatter about the glass's. Springs kept the hot anions from pairing. So fast a quench leaves more disorder than a real glass has, and the composition may really crystallise or unmix. VASP then calculated the cells in r²SCAN+rVV10 at one k-point, without spin. A cell counts as relaxed if no force is over 0.15 eV/Å. A learned potential proposes how the ions follow a strain or a field, and directions in which it slides are pinned. That can leave one cell's modulus a fifth too high. The moduli are Voigt's averages, an upper bound. Neighbours are counted within 1.32 times the cation's usual distance to its three nearest anions, and their means are over the cations. The mean bond length averages each kind of bond's median. The formation energy is from the elements' crystals and molecules, whose runs had their own cutoff and k-meshes, with no correction. The electrons' responses are plain r²SCAN's. The spectrum is of independent electrons on a finer mesh, with the empty bands raised by HSE06's shift. Tauc's line is fitted where α is 30,000 to 200,000 per cm, and no gap is given where it ends well below the cells' lowest transitions. The index is at 633 nm, from ε∞ in a finite field, with that spectrum's dispersion.", "check_against_measurements": {"summary": "Against measurements on dense films and bulk glasses of oxides and oxynitrides, this method's mean error, and its root-mean-square error in a change, were: density 1% low and 5% (45 cases); Young's modulus 18% low and 21% (29 cases); index 1% high and 3% (34 cases); dielectric constant κ 3% low and 37% (76 cases); Tauc gap 13% low and 23% (31 cases, and 1 with no value). Over amorphous materials of all sorts, they were 1% high and 2% for 50 bond lengths, and 1% high and 13% for 53 coordination numbers. No formation energy or thermal conductivity was compared.", "properties": {"density": {"bar": "met", "least_change_taken_as_resolved": "12%"}, "Young's modulus": {"bar": "missed, with an error in a change of 21% (23% among films), against a bar of 11% and 64% for predicting no change", "least_change_taken_as_resolved": "26%"}, "refractive index": {"bar": "missed, with an error in a change of 4.1% among films, against a bar of 3.5% and 19% for predicting no change", "least_change_taken_as_resolved": "7%"}, "dielectric constant κ": {"bar": "missed, with an error in a change of 37% (45% among films), against a bar of 15% and 90% for predicting no change", "least_change_taken_as_resolved": "57%"}, "Tauc gap": {"bar": "missed, with an error in a change of 23%, against a bar of 9% and 39% for predicting no change", "least_change_taken_as_resolved": "26%"}, "mean bond length": {"bar": "missed, with an error in a change of 2.7% among films, against a bar of 2% and 22% for predicting no change", "least_change_taken_as_resolved": "4%"}, "mean coordination number": {"bar": "missed, with an error in a change of 13% (15% among films), against a bar of 10% and 69% for predicting no change", "least_change_taken_as_resolved": "17%"}}}, "atoms_in_the_cell": {"Hf": 21, "O": 66, "Si": 12}, "density_g_per_cm3": 7.009, "youngs_modulus_gpa": 126.887, "mean_coordination": 5.485, "mean_bond_length_angstrom": 1.979, "formation_energy_ev_per_atom": -3.403, "static_dielectric_constant": 13.028, "refractive_index": 1.907, "tauc_gap_ev": 5.656, "bulk_modulus_gpa": 103.474, "shear_modulus_gpa": 48.967, "electronic_dielectric_constant": 3.549, "hse06_gap_between_levels_at_gamma_ev": 5.023, "failures": [], "structure_from_the_learned_potential": {"cubic_cell_side_angstrom": 10.686, "positions_angstrom": {"Hf": [[4.772, 7.076, 5.375], [10.684, 9.25, 9.31], [2.085, 6.632, 7.65], [4.907, 4.359, 3.68], [2.005, 3.191, 4.957], [0.145, 0.332, 4.302], [7.894, 5.327, 2.058], [4.976, 1.193, 4.282], [3.672, 2.415, 0.817], [6.112, 0.099, 1.439], [8.654, 3.084, 4.674], [5.015, 8.454, 9.104], [7.427, 8.938, 3.642], [2.362, 10.187, 6.986], [0.903, 4.972, 2.607], [7.83, 8.287, 0.403], [9.559, 4.254, 7.827], [0.479, 2.577, 10.299], [1.57, 7.734, 4.489], [5.859, 3.39, 6.587], [10.656, 5.831, 10.406]], "O": [[1.806, 1.379, 4.318], [6.424, 9.744, 7.704], [1.567, 7.186, 2.447], [4.905, 1.13, 0.202], [1.447, 9.648, 5.215], [10.368, 2.357, 8.284], [2.582, 6.533, 5.681], [1.181, 4.143, 0.773], [4.124, 10.296, 8.265], [2.283, 2.677, 9.418], [4.104, 2.91, 5.199], [7.553, 6.08, 0.132], [9.978, 4.684, 5.922], [1.952, 3.841, 6.878], [3.474, 8.433, 4.06], [3.173, 5.335, 8.621], [2.701, 4.425, 3.477], [4.498, 6.887, 10.167], [0.343, 7.669, 6.261], [8.272, 5.61, 8.288], [5.904, 1.286, 6.455], [8.519, 9.81, 9.661], [0.243, 3.608, 3.864], [1.927, 1.326, 1.008], [6.588, 0.185, 3.647], [9.779, 4.032, 9.932], [9.349, 9.43, 4.892], [10.177, 1.603, 1.229], [4.407, 3.019, 7.918], [4.645, 6.285, 3.605], [5.828, 5.048, 8.942], [6.142, 4.601, 2.19], [5.725, 8.727, 2.442], [7.943, 3.36, 6.749], [9.065, 1.3, 3.544], [9.732, 7.689, 10.255], [1.718, 8.626, 8.333], [0.368, 5.733, 8.345], [0.418, 10.285, 2.524], [3.407, 8.593, 1.342], [1.119, 9.243, 0.484], [4.144, 4.241, 0.178], [0.266, 10.547, 7.515], [9.023, 8.777, 7.536], [0.03, 6.35, 4.07], [7.938, 7.345, 2.416], [10.071, 1.728, 5.784], [8.64, 7.086, 5.597], [8.459, 0.648, 7.549], [6.565, 2.909, 4.546], [4.115, 7.69, 7.397], [7.471, 1.522, 1.175], [0.266, 0.393, 10.094], [6.845, 7.597, 9.0], [1.722, 6.843, 10.584], [2.402, 1.425, 7.128], [4.184, 10.65, 2.76], [9.95, 5.677, 1.575], [6.078, 9.356, 10.636], [8.301, 5.093, 4.139], [8.027, 9.737, 1.728], [5.444, 5.168, 5.757], [8.659, 3.418, 2.448], [4.189, 10.382, 5.784], [4.487, 2.465, 2.669], [6.286, 8.295, 5.115]], "Si": [[9.98, 1.149, 7.295], [9.459, 5.861, 4.955], [7.992, 9.912, 8.146], [1.975, 7.928, 1.056], [7.093, 6.011, 9.253], [4.355, 5.323, 9.716], [8.769, 1.869, 2.013], [4.168, 9.016, 2.72], [5.189, 10.682, 7.062], [0.728, 0.209, 1.053], [2.807, 2.847, 7.878], [9.567, 8.317, 6.08]]}}, "structure_relaxed_by_dft": {"cubic_cell_side_angstrom": 10.679, "positions_angstrom": {"Hf": [[4.763, 7.069, 5.384], [10.677, 9.229, 9.309], [2.076, 6.624, 7.636], [4.9, 4.361, 3.672], [2.004, 3.167, 4.965], [0.157, 0.33, 4.295], [7.9, 5.332, 2.052], [4.958, 1.194, 4.274], [3.66, 2.414, 0.802], [6.101, 0.115, 1.437], [8.661, 3.084, 4.668], [5.007, 8.472, 9.116], [7.428, 8.944, 3.651], [2.36, 10.168, 6.989], [0.909, 4.956, 2.607], [7.822, 8.283, 0.419], [9.554, 4.247, 7.825], [0.466, 2.568, 10.292], [1.572, 7.729, 4.476], [5.864, 3.389, 6.577], [10.643, 5.827, 10.4]], "O": [[1.825, 1.367, 4.276], [6.411, 9.742, 7.714], [1.581, 7.166, 2.442], [4.888, 1.125, 0.184], [1.446, 9.642, 5.22], [10.361, 2.348, 8.288], [2.586, 6.529, 5.669], [1.181, 4.132, 0.769], [4.113, 10.309, 8.268], [2.283, 2.661, 9.417], [4.099, 2.913, 5.194], [7.555, 6.079, 0.125], [9.978, 4.698, 5.926], [1.937, 3.853, 6.885], [3.468, 8.431, 4.058], [3.175, 5.337, 8.611], [2.692, 4.411, 3.487], [4.505, 6.89, 10.164], [0.348, 7.656, 6.26], [8.28, 5.622, 8.278], [5.901, 1.289, 6.447], [8.505, 9.805, 9.66], [0.232, 3.599, 3.872], [1.929, 1.313, 1.005], [6.578, 0.193, 3.645], [9.762, 4.03, 9.928], [9.36, 9.44, 4.905], [10.17, 1.602, 1.228], [4.4, 3.016, 7.9], [4.627, 6.289, 3.603], [5.827, 5.045, 8.936], [6.145, 4.606, 2.194], [5.737, 8.723, 2.447], [7.952, 3.354, 6.741], [9.063, 1.3, 3.548], [9.725, 7.691, 10.278], [1.715, 8.612, 8.334], [0.361, 5.733, 8.346], [0.398, 10.258, 2.516], [3.422, 8.581, 1.333], [1.136, 9.226, 0.481], [4.142, 4.243, 0.185], [0.274, 10.535, 7.521], [9.018, 8.76, 7.542], [0.034, 6.345, 4.061], [7.943, 7.345, 2.425], [10.096, 1.731, 5.78], [8.629, 7.099, 5.574], [8.462, 0.633, 7.525], [6.551, 2.923, 4.549], [4.092, 7.715, 7.39], [7.457, 1.533, 1.178], [0.253, 0.376, 10.091], [6.83, 7.601, 8.982], [1.723, 6.825, 10.572], [2.392, 1.432, 7.093], [4.183, 10.637, 2.753], [9.945, 5.666, 1.58], [6.071, 9.353, 10.638], [8.301, 5.089, 4.133], [8.017, 9.742, 1.734], [5.441, 5.176, 5.758], [8.651, 3.417, 2.452], [4.179, 10.377, 5.782], [4.484, 2.459, 2.656], [6.271, 8.312, 5.12]], "Si": [[9.984, 1.143, 7.29], [9.454, 5.864, 4.949], [7.983, 9.903, 8.144], [1.99, 7.908, 1.049], [7.09, 6.018, 9.237], [4.352, 5.324, 9.712], [8.763, 1.869, 2.015], [4.176, 8.999, 2.72], [5.182, 0.002, 7.059], [0.735, 0.191, 1.05], [2.799, 2.843, 7.874], [9.568, 8.314, 6.083]]}}, "run_times": ["melt and quench on the learned potential PET-MAD-S 1.6 (with VASP's single points, to correct its pressure), 6 runs (99 to 102 atoms): 6,212 to 6,735 s each on 4 vCPUs (AMD EPYC).", "r²SCAN+rVV10 relaxation in VASP, 6 runs (99 to 102 atoms): 261 to 898 s each on 16 vCPUs (AMD EPYC, Intel Xeon).", "r²SCAN response to a field in VASP, 4 runs (99 to 102 atoms): 1,062 to 1,777 s each on 16 vCPUs (AMD EPYC).", "r²SCAN+rVV10 force constants in VASP, 4 runs (99 to 102 atoms): 595 to 859 s each on 16 vCPUs (AMD EPYC, Intel Xeon).", "r²SCAN+rVV10 elastic constants in VASP, 6 runs (99 to 102 atoms): 763 to 1,126 s each on 16 vCPUs (AMD EPYC, Intel Xeon).", "HSE06 levels in VASP, 4 runs (99 to 102 atoms): 181 to 323 s each on 16 vCPUs (AMD EPYC).", "r²SCAN optical spectrum in VASP, 4 runs (99 to 102 atoms): 579 to 737 s each on 16 vCPUs (AMD EPYC)."]}